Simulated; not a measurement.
{"formula": "Cs2K2HgBi2", "space_group": "R-3m", "property": "refractive index and optical absorption", "method": {"name": "r²SCAN+rVV10 by independent particles, moved to HSE06's gap, without excitons, local fields, phonons or spin–orbit coupling", "program": "dft", "known_error": "In our test on PbTe, whose gap spin–orbit coupling nearly closes, this method falsely made it a solar cell of 28% efficiency."}, "notes": ["If p, d or f levels of Hg and Bi form a band edge, spin–orbit coupling mixes them, which can brighten a weak or forbidden transition, though not one that parity forbids, and can shrink the spread between polarisations.", "The onsets share the error of HSE06's gap. In our tests on 56 compounds of Tl, Pb or Bi, HSE06 without spin–orbit coupling missed the measured gap by 0.5 eV on average, and was usually too wide.", "The remaining notes are on the crystal's structure and ground state.", "The ground state's two gaps alone don't show whether spin–orbit coupling has inverted the bands.", "Without spin–orbit coupling, the gap in r²SCAN+rVV10 of a compound of Pb, Bi or Po can be far wider than the real one, as it is in PbTe and Bi₂Te₃.", "With spin–orbit coupling a gap in r²SCAN+rVV10 is usually too narrow, unless the bands are inverted, so it needn't be nearer the real one than the gap without."], "caution": "Some of these results are doubtful; see the notes after them.", "structure": {"cell": {"a": 6.173, "c": 32.476}, "sites": [["Cs", "6c", 0, 0, 0.2039], ["K", "6c", 0, 0, 0.3791], ["Hg", "3a", 0, 0, 0], ["Bi", "6c", 0, 0, 0.0841]], "relaxed_in": "r²SCAN+rVV10", "starting_structure": "a calculated one from the Open Quantum Materials Database"}, "values": {"refractive_index_at_long_wavelengths": 2.54, "electronic_permittivity": 6.59, "refractive_index_at_589_nm": 3.44, "refractive_index_at_589_nm_by_polarisation": {"across c": 2.63, "along c": 5.06}, "birefringence_at_long_wavelengths": 0.826, "birefringence_at_589_nm": 2.434, "abbe_number": null, "onset_of_direct_absorption_at_1_per_μm_eV": 1.62, "onset_above_band_gap_eV": 0.71, "onset_of_direct_absorption_at_10_per_μm_eV": 2.03, "direct_absorption_at_589_nm_per_μm": 18, "efficiency_of_an_ideal_solar_cell_0.5_μm_thick_by_direct_absorption_percent": 16.8}, "ground_state": {"method": "r²SCAN+rVV10", "program": "dft", "energy_above_hull_meV_per_atom": 25, "magnetic_order": "none"}, "notes_on_the_results": {"notes": ["Spin–orbit coupling takes much of HSE06's least direct gap, so this spectrum, which lacks it, may be far from the real one.", "Every transition is moved up by 0.25 eV, which makes the least direct gap 1.02 eV, as in HSE06. The band gap in HSE06 is 0.91 eV, and without phonons nothing is absorbed between the two.", "The transition across r²SCAN+rVV10's least direct gap, at Γ, is forbidden or nearly so: its Kane energy 2|p|²/m is under 0.01 eV. The first transition at that point whose mean Kane energy is 1 eV or more lies 0.64 eV higher.", "Direct absorption that is under 1 per μm, but can still matter in a thick piece, begins at the least direct gap of 1.02 eV.", "Some polarisation reaches 1 per μm at 1.59 eV, and at 1.69 eV all of them do, a spread of 0.10 eV. By axis, it is first reached at 1.59 eV across c and 1.69 eV along c.", "Up to 8 eV, the mean ε₂, smoothed by 0.1 eV, has peaks of 14 at 3.4 eV and 3.2 at 5.8 eV.", "Light of 589 nm lies above the direct gap, so the index there is the real part of a complex one, which we haven't tested and which can change fast with the wavelength. The mean index doesn't rise from 656 nm to 486, where it is 3.23 and 3.11, so it has no Abbe number.", "The mean indices, the absorption, its onsets and the efficiency are from n and k averaged over the three principal polarisations, whose permittivities are the eigenvalues of the complex tensor. The electronic permittivity is the mean of those eigenvalues in the static limit, and so needn't be the mean index squared. At 589 nm the three polarisations have indices of 2.63, 2.63 and 5.06, and coefficients 4πk/λ of 9.6, 9.6 and 33 per μm. Where the polarisations differ much, a real film or powder can be far from their mean, depending on its grains' size and orientation.", "Sunlight (AM1.5G) offers 52.1 mA/cm² above the band gap of 0.91 eV, of which a film 500 nm thick on a mirror, with no reflection at its front, absorbs 29.8 by direct transitions. With only the radiative loss of a perfect absorber with that gap, a film's efficiency would be 16.8%.", "Spin–orbit coupling, which is left out, narrows the least direct gap by 0.51 eV, and may move the onsets by as much. A solar cell's efficiency could be far from this one.", "Spin–orbit coupling may invert these bands, which would make this spectrum's edge false."]}, "run_times": {"this_property": ["HSE06 single point with band energies (7 atoms, 49 k-points, bands at 3 k-points): 15 s on 16 vCPUs (AMD EPYC).", "r²SCAN+rVV10 single point with independent-particle optics (7 atoms, 108 k-points, 101 bands, k·p interpolation between the k-points): 68 s on 4 vCPUs (Intel Xeon).", "r²SCAN+rVV10 single point with independent-particle optics (7 atoms, 108 k-points, 1 k-point for the optics, 15 empty bands): 42 s on 4 vCPUs (Intel Xeon).", "Together these used 11 vCPU-minutes."]}}